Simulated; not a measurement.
{"formula": "C5H10Cl2CuN4", "space_group": "P-1", "property": "effective masses", "method": {"name": "r²SCAN+rVV10 without spin–orbit coupling or phonons, as the bare bands' conductivity masses, averaged over each edge's carriers at 300 K", "program": "The DFT code and BoltzTraP2 26.3.1", "known_error": "We have no test on magnets or on bands as narrow as its electrons' and holes', whose masses depend strongly on the functional, and whose real carriers often hop as small polarons."}, "notes": ["A carrier's mass is the harmonic mean over directions.", "The distance to the next band is the least at one k-point, among the states within 0.1 eV of the edge.", "A density-of-states mass is that of one band with both spins which would hold as many carriers.", "The moments are held in their order, which a real crystal may have lost at 300 K. Another order, even of nearly the same energy, can halve or double a heavy mass.", "Values are capped at 50 mₑ. A heavier mass is only rough, and the interpolation's noise can make it far too light.", "Coordinates of k are in the reciprocal axes of the conventional cell.", "The remaining notes are on the crystal's structure and ground state.", "r²SCAN binds monovalent Cu in halides too weakly against divalent Cu and the metal, by 0.3 to 0.5 eV for each Cu atom in our tests against measurement. So it makes the real CuCl, CuBr and CuI unstable, and halides with less Cu too stable.", "Without a U, the gap in r²SCAN+rVV10 of a compound with moments on an open d shell can be several times too narrow.", "r²SCAN+rVV10 can choose the wrong magnetic order, or give one to a crystal that really has none."], "caution": "Some of these results are doubtful; see the notes after them.", "values": {"electron_mass_mₑ": "over 50", "electron_masses_by_direction_mₑ": {"at 3° from [111]": 30, "at 15° from a": "over 50", "at 2° from [01−1]": "over 50"}, "electron_density_of_states_mass_mₑ": 11, "effective_density_of_conduction_states_at_300_K_per_cm3": 9.2e+20, "conduction_bottom_at": "zone-boundary point k = (−0.5, 0.5, 0.5)", "distance_to_the_next_conduction_band_of_its_spin_eV": 0.14, "distance_to_the_conduction_bottom_of_the_other_spin_eV": 2.26, "hole_mass_mₑ": 37, "hole_masses_by_direction_mₑ": {"at 8° from the normal to the bc plane": 22, "at 9° from [011]": 33, "at 6° from [01−1]": "over 50"}, "hole_density_of_states_mass_mₑ": 15, "effective_density_of_valence_states_at_300_K_per_cm3": 1.5e+21, "valence_top_at": "Γ", "distance_to_the_next_valence_band_of_its_spin_eV": 0.09, "distance_to_the_valence_top_of_the_other_spin_eV": 0.0}, "structure": {"cell": {"a": 5.977, "b": 9.313, "c": 9.487, "alpha": 107.23, "beta": 106.52, "gamma": 97.24}, "sites": [["Cu", "2i", 0.226, 0.4094, 0.4933], ["C", "2i", 0.0781, 0.7237, 0.0279], ["C", "2i", 0.0588, 0.1897, 0.8755], ["C", "2i", 0.1333, 0.2767, 0.7768], ["C", "2i", 0.2754, 0.154, 0.9782], ["C", "2i", 0.415, 0.1224, 0.3925], ["N", "2i", 0.0347, 0.0863, 0.2844], ["N", "2i", 0.1086, 0.9605, 0.2363], ["N", "2i", 0.2292, 0.1914, 0.3844], ["N", "2i", 0.3432, 0.9759, 0.3], ["H", "2i", -0.0222, 0.2995, 0.7002], ["H", "2i", 0.044, 0.3835, 0.0577], ["H", "2i", 0.1401, 0.7902, 0.9633], ["H", "2i", 0.2312, 0.6967, 0.1015], ["H", "2i", 0.2299, 0.2124, 0.7076], ["H", "2i", 0.2211, 0.0827, 0.0409], ["H", "2i", 0.2534, 0.3879, 0.8546], ["H", "2i", 0.3765, 0.0948, 0.9095], ["H", "2i", 0.3913, 0.2631, 0.0646], ["H", "2i", 0.4028, 0.8194, 0.5357], ["Cl", "2i", 0.1663, 0.6264, 0.655], ["Cl", "2i", 0.4009, 0.5465, 0.3312]], "relaxed_in": "r²SCAN+rVV10", "starting_structure": "a measured one from the Crystallography Open Database"}, "ground_state": {"method": "r²SCAN+rVV10", "program": "dft", "energy_above_hull_meV_per_atom": 276, "magnetic_order": "ferromagnetic", "kind_of_order_is_decided_in_this_method": false}, "notes_on_the_results": {"notes": ["Electrons, whose edge lies at the zone-boundary point k = (−0.5, 0.5, 0.5): 29.7 mₑ at 3° from [111], 120 at 15° from a and 760 at 2° from [01−1], with a harmonic mean of 69. Their density-of-states mass, that of one band with both spins which would hold as many carriers as all their valleys do, is 11.1 mₑ. At the edge's own wavevector, the next band of its spin lies 0.15 eV higher. Among the states within 0.1 eV of the edge, that vertical distance falls to about 0.14 eV. The other spin's edge lies about 2.26 eV higher.", "Holes, whose edge lies at Γ: 21.6 mₑ at 8° from the normal to the bc plane, 32.7 at 9° from [011] and 240 at 6° from [01−1], with a harmonic mean of 37.1. Their density-of-states mass, that of one band with both spins which would hold as many carriers as all their valleys do, is 15.1 mₑ. At the edge's own wavevector, the next band of its spin lies 0.25 eV lower. Among the states within 0.1 eV of the edge, that vertical distance falls to about 0.09 eV. The other spin's edge lies at about the same level.", "HSE06 puts the valence top near k = (0.25, 0.25, −0.5), so the holes' masses may differ from these.", "The gap of these bands, 1.30 eV, is well under HSE06's, 3.13, but HSE06 can overstate the gaps of such compounds, so either may be the nearer.", "The remaining notes are on the crystal's structure and ground state.", "Its volume ends 7% smaller than in the measured structure from which it began. The calculation leaves out thermal and zero-point expansion.", "The magnetic order is undecided, since the lowest states are too close to rank with confidence."]}, "run_times": {"this_property": ["r²SCAN+rVV10 single point with band energies, 5 runs (44 atoms, 96 k-points, spin-polarised): from 36 s (bands at 1 k-point) to 2.2 min (bands at 320 k-points) on 16 vCPUs (AMD EPYC), summing to 6.5 min.", "BoltzTraP2, band interpolation and Boltzmann transport (44 atoms, 7 bands, 192 irreducible k-points): 4 s on 4 vCPUs (Intel Xeon).", "Together these used 1.7 vCPU-hours."]}}